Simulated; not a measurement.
{"material": "amorphous Er₀.₆Ga₀.₄O₁.₅ on GaN", "family": "amorphous insulators on GaN and silicon carbide", "design": {"channel": "GaN", "host": "Er", "guest": "Ga", "share": 0.4, "nitrogen": 0}, "what": "one periodic stack of amorphous Er₀.₆Ga₀.₄O₁.₅ and GaN(0001), with two interfaces", "formula": "Er28Ga138H18N120O78", "method": "Quenched from the melt with the learned potential PET-MAD, and partly relaxed in r²SCAN (our DFT code) with the channel's inner planes held. The barriers use this stack's line-up, HSE06 edges for the channel, and dielectric-dependent PBE0 edges for the vibrating glass. The channel is two mirrored halves, whose backs are capped with hydrogen and face each other across a gap.", "check_against_measurements": {"summary": "Barriers for holes were compared with 18 photoemission values from three groups, mostly of simple oxides on GaN. A change of insulator within one group's values was 0.63 eV off, against 1.03 eV for predicting no change, but among the metal oxides alone it was hardly better than predicting no change. Barriers for electrons failed the same check (1.6 eV off, no better than no change), and oxynitrides, the interface's own dipole and the other properties are unchecked.", "properties": {"barrier for holes": {"bar": "missed, with an error in a change of 0.63 eV, where 0.5 was allowed and predicting no change gives 1.03", "least_change_taken_as_resolved": "0.65 eV"}}, "failed": {"barrier for electrons": "an error in a change of 1.63 eV, against a bar of 0.50 and 1.60 for predicting no change"}}, "known_limit": "Against 12 measured cases on GaN and SiC, ten of this method's conduction edges were within about 0.8 eV, as often high as low. MgO's was about 3 eV too low, and that of an oxide of Al and Ti 1.5 eV too high. So a change in the barrier for electrons between insulators was no better than predicting none. Where our DFT code holds a lanthanide's 4f shell in the core, it uses pslibrary's PAW files with an added f projector. That projector was set by agreement with VASP, so a repeat in VASP isn't wholly independent.", "caveats": ["The learned potential treated Er as Y. DFT has Er with its 4f shell in the core, so the edges leave out any 4f levels.", "By our own rule, a cell is partly crystallised if its cations' strongest Bragg peak is over half a perfect crystal's. Glassy ones have 0.15 to 0.4 of it, and some lie between.", "The hybrid's gaps of these glasses can miss those of real films by about 2 eV either way. Silica's is 9.9 eV against a measured 8.9 (Afanas'ev and Stesmans, 2000), and MgO's barriers on GaN are 2.3 eV for holes and 0.1 for electrons, against a measured 1.2 and 2.8 (Supardan and colleagues, 2019)."], "quench_ps": 13.8, "partly_crystallised": false, "strongest_bragg_peak_of_the_cations": 0.259, "barriers_ev": {"electrons": 1.4, "holes": 0.874}, "r2scan_gap_at_one_k_point_ev": 1.901, "largest_force_left_ev_angstrom": 1.137, "structure_from_learned_potential": {"lattice_angstrom": [[9.567, 5.524, 0.0], [-9.567, 5.524, 0.0], [0.0, 0.0, 47.481]], "sites_fractional": [["Ga", 0.9996, 0.4981, 0.5902], ["Ga", 0.1687, 0.835, 0.591], ["Ga", 0.9971, 0.9938, 0.5905], ["Ga", 0.1629, 0.3289, 0.5921], ["Ga", 0.3314, 0.6672, 0.5918], ["Ga", 0.3324, 0.1634, 0.5925], ["Ga", 0.4926, 0.4976, 0.5914], ["Ga", 0.6652, 0.8309, 0.5921], ["Ga", 0.5026, 0.001, 0.592], ["Ga", 0.6669, 0.3324, 0.5903], ["Ga", 0.8318, 0.6572, 0.587], ["Ga", 0.8346, 0.166, 0.5921], ["N", 0.1662, 0.6665, 0.5776], ["N", 0.3368, 0.0016, 0.5776], ["N", 0.1665, 0.1643, 0.5785], ["N", 0.3271, 0.4984, 0.5777], ["N", 0.4992, 0.8328, 0.5785], ["N", 0.498, 0.332, 0.5784], ["N", 0.6623, 0.6629, 0.5777], ["N", 0.8309, 0.998, 0.578], ["N", 0.6675, 0.1652, 0.5778], ["N", 0.8325, 0.4913, 0.5753], ["N", 0.0001, 0.8291, 0.5766], ["N", 0.9998, 0.3306, 0.5776], ["Ga", 0.1668, 0.6668, 0.5365], ["Ga", 0.3342, 0.0006, 0.5366], ["Ga", 0.1671, 0.1668, 0.5369], ["Ga", 0.3321, 0.4998, 0.5366], ["Ga", 0.4998, 0.8334, 0.5369], ["Ga", 0.4995, 0.3331, 0.5368], ["Ga", 0.6652, 0.6663, 0.5363], ["Ga", 0.8328, 0.9999, 0.5367], ["Ga", 0.667, 0.1663, 0.5366], ["Ga", 0.8334, 0.4982, 0.5351], ["Ga", 0.0009, 0.8334, 0.5359], ["Ga", 0.0, 0.3327, 0.5365], ["N", 0.0, 0.5, 0.5227], ["N", 0.1667, 0.8333, 0.5227], ["N", 0.0, 0.0, 0.5227], ["N", 0.1667, 0.3333, 0.5227], ["N", 0.3333, 0.6667, 0.5227], ["N", 0.3333, 0.1667, 0.5227], ["N", 0.5, 0.5, 0.5227], ["N", 0.6667, 0.8333, 0.5227], ["N", 0.5, 0.0, 0.5227], ["N", 0.6667, 0.3333, 0.5227], ["N", 0.8333, 0.6667, 0.5227], ["N", 0.8333, 0.1667, 0.5227], ["Ga", 0.0, 0.5, 0.4815], ["Ga", 0.1667, 0.8333, 0.4815], ["Ga", 0.0, 0.0, 0.4815], ["Ga", 0.1667, 0.3333, 0.4815], ["Ga", 0.3333, 0.6667, 0.4815], ["Ga", 0.3333, 0.1667, 0.4815], ["Ga", 0.5, 0.5, 0.4815], ["Ga", 0.6667, 0.8333, 0.4815], ["Ga", 0.5, 0.0, 0.4815], ["Ga", 0.6667, 0.3333, 0.4815], ["Ga", 0.8333, 0.6667, 0.4815], ["Ga", 0.8333, 0.1667, 0.4815], ["N", 0.1667, 0.6667, 0.468], ["N", 0.3333, 1.0, 0.468], ["N", 0.1667, 0.1667, 0.468], ["N", 0.3333, 0.5, 0.468], ["N", 0.5, 0.8333, 0.468], ["N", 0.5, 0.3333, 0.468], ["N", 0.6667, 0.6667, 0.468], ["N", 0.8333, 1.0, 0.468], ["N", 0.6667, 0.1667, 0.468], ["N", 0.8333, 0.5, 0.468], ["N", 0.0, 0.8333, 0.468], ["N", 1.0, 0.3333, 0.468], ["Ga", 0.1667, 0.6667, 0.4268], ["Ga", 0.3333, 1.0, 0.4268], ["Ga", 0.1667, 0.1667, 0.4268], ["Ga", 0.3333, 0.5, 0.4268], ["Ga", 0.5, 0.8333, 0.4268], ["Ga", 0.5, 0.3333, 0.4268], ["Ga", 0.6667, 0.6667, 0.4268], ["Ga", 0.8333, 1.0, 0.4268], ["Ga", 0.6667, 0.1667, 0.4268], ["Ga", 0.8333, 0.5, 0.4268], ["Ga", 0.0, 0.8333, 0.4268], ["Ga", 1.0, 0.3333, 0.4268], ["N", 0.0, 0.5, 0.4133], ["N", 0.1667, 0.8333, 0.4133], ["N", 0.0, 0.0, 0.4133], ["N", 0.1667, 0.3333, 0.4133], ["N", 0.3333, 0.6667, 0.4133], ["N", 0.3333, 0.1667, 0.4133], ["N", 0.5, 0.5, 0.4133], ["N", 0.6667, 0.8333, 0.4133], ["N", 0.5, 0.0, 0.4133], ["N", 0.6667, 0.3333, 0.4133], ["N", 0.8333, 0.6667, 0.4133], ["N", 0.8333, 0.1667, 0.4133], ["Ga", 0.0, 0.5, 0.3721], ["Ga", 0.1667, 0.8333, 0.3721], ["Ga", 0.0, 0.0, 0.3721], ["Ga", 0.1667, 0.3333, 0.3721], ["Ga", 0.3333, 0.6667, 0.3721], ["Ga", 0.3333, 0.1667, 0.3721], ["Ga", 0.5, 0.5, 0.3721], ["Ga", 0.6667, 0.8333, 0.3721], ["Ga", 0.5, 0.0, 0.3721], ["Ga", 0.6667, 0.3333, 0.3721], ["Ga", 0.8333, 0.6667, 0.3721], ["Ga", 0.8333, 0.1667, 0.3721], ["N", 0.1667, 0.6667, 0.3586], ["N", 0.3333, 1.0, 0.3586], ["N", 0.1667, 0.1667, 0.3586], ["N", 0.3333, 0.5, 0.3586], ["N", 0.5, 0.8333, 0.3586], ["N", 0.5, 0.3333, 0.3586], ["N", 0.6667, 0.6667, 0.3586], ["N", 0.8333, 1.0, 0.3586], ["N", 0.6667, 0.1667, 0.3586], ["N", 0.8333, 0.5, 0.3586], ["N", 0.0, 0.8333, 0.3586], ["N", 1.0, 0.3333, 0.3586], ["H", 0.3333, 1.0, 0.3372], ["H", 0.1667, 0.1667, 0.3372], ["H", 0.3333, 0.5, 0.3372], ["H", 0.5, 0.8333, 0.3372], ["H", 0.6667, 0.6667, 0.3372], ["H", 0.6667, 0.1667, 0.3372], ["H", 0.8333, 0.5, 0.3372], ["H", 0.0, 0.8333, 0.3372], ["H", 1.0, 0.3333, 0.3372], ["Ga", 0.9966, 0.5019, 0.0011], ["Ga", 0.166, 0.8349, 0.9978], ["Ga", 0.9988, 0.0016, 0.0076], ["Ga", 0.167, 0.3392, 0.9986], ["Ga", 0.3319, 0.6711, 0.0006], ["Ga", 0.3358, 0.1695, 0.9985], ["Ga", 0.4966, 0.5014, 0.0002], ["Ga", 0.6602, 0.8351, 0.0007], ["Ga", 0.4986, 0.0047, 0.9979], ["Ga", 0.6644, 0.3372, 0.0026], ["Ga", 0.8303, 0.6715, 0.9996], ["Ga", 0.8333, 0.1697, 0.0012], ["N", 0.1622, 0.6688, 0.0135], ["N", 0.3312, 0.0015, 0.0124], ["N", 0.1673, 0.1712, 0.012], ["N", 0.3307, 0.503, 0.0137], ["N", 0.4959, 0.839, 0.0136], ["N", 0.4968, 0.3354, 0.0143], ["N", 0.6639, 0.6695, 0.0138], ["N", 0.8313, 0.0013, 0.014], ["N", 0.6645, 0.1673, 0.0139], ["N", 0.8328, 0.5062, 0.0136], ["N", 0.0006, 0.8353, 0.0137], ["N", 0.0009, 0.3361, 0.0138], ["Ga", 0.1664, 0.6672, 0.0545], ["Ga", 0.3335, 0.9999, 0.0538], ["Ga", 0.1695, 0.1697, 0.0549], ["Ga", 0.3334, 0.5008, 0.0546], ["Ga", 0.4989, 0.8344, 0.0546], ["Ga", 0.4995, 0.3338, 0.055], ["Ga", 0.6662, 0.6666, 0.0546], ["Ga", 0.8313, 0.9999, 0.0558], ["Ga", 0.6653, 0.1657, 0.0548], ["Ga", 0.8336, 0.501, 0.0549], ["Ga", 0.0006, 0.8314, 0.0553], ["Ga", 0.0008, 0.334, 0.0548], ["N", 0.0, 0.5, 0.0682], ["N", 0.1667, 0.8333, 0.0682], ["N", 0.0, 0.0, 0.0682], ["N", 0.1667, 0.3333, 0.0682], ["N", 0.3333, 0.6667, 0.0682], ["N", 0.3333, 0.1667, 0.0682], ["N", 0.5, 0.5, 0.0682], ["N", 0.6667, 0.8333, 0.0682], ["N", 0.5, 0.0, 0.0682], ["N", 0.6667, 0.3333, 0.0682], ["N", 0.8333, 0.6667, 0.0682], ["N", 0.8333, 0.1667, 0.0682], ["Ga", 0.0, 0.5, 0.1094], ["Ga", 0.1667, 0.8333, 0.1094], ["Ga", 0.0, 0.0, 0.1094], ["Ga", 0.1667, 0.3333, 0.1094], ["Ga", 0.3333, 0.6667, 0.1094], ["Ga", 0.3333, 0.1667, 0.1094], ["Ga", 0.5, 0.5, 0.1094], ["Ga", 0.6667, 0.8333, 0.1094], ["Ga", 0.5, 0.0, 0.1094], ["Ga", 0.6667, 0.3333, 0.1094], ["Ga", 0.8333, 0.6667, 0.1094], ["Ga", 0.8333, 0.1667, 0.1094], ["N", 0.1667, 0.6667, 0.1229], ["N", 0.3333, 1.0, 0.1229], ["N", 0.1667, 0.1667, 0.1229], ["N", 0.3333, 0.5, 0.1229], ["N", 0.5, 0.8333, 0.1229], ["N", 0.5, 0.3333, 0.1229], ["N", 0.6667, 0.6667, 0.1229], ["N", 0.8333, 1.0, 0.1229], ["N", 0.6667, 0.1667, 0.1229], ["N", 0.8333, 0.5, 0.1229], ["N", 0.0, 0.8333, 0.1229], ["N", 1.0, 0.3333, 0.1229], ["Ga", 0.1667, 0.6667, 0.1641], ["Ga", 0.3333, 1.0, 0.1641], ["Ga", 0.1667, 0.1667, 0.1641], ["Ga", 0.3333, 0.5, 0.1641], ["Ga", 0.5, 0.8333, 0.1641], ["Ga", 0.5, 0.3333, 0.1641], ["Ga", 0.6667, 0.6667, 0.1641], ["Ga", 0.8333, 1.0, 0.1641], ["Ga", 0.6667, 0.1667, 0.1641], ["Ga", 0.8333, 0.5, 0.1641], ["Ga", 0.0, 0.8333, 0.1641], ["Ga", 1.0, 0.3333, 0.1641], ["N", 0.0, 0.5, 0.1776], ["N", 0.1667, 0.8333, 0.1776], ["N", 0.0, 0.0, 0.1776], ["N", 0.1667, 0.3333, 0.1776], ["N", 0.3333, 0.6667, 0.1776], ["N", 0.3333, 0.1667, 0.1776], ["N", 0.5, 0.5, 0.1776], ["N", 0.6667, 0.8333, 0.1776], ["N", 0.5, 0.0, 0.1776], ["N", 0.6667, 0.3333, 0.1776], ["N", 0.8333, 0.6667, 0.1776], ["N", 0.8333, 0.1667, 0.1776], ["Ga", 0.0, 0.5, 0.2188], ["Ga", 0.1667, 0.8333, 0.2188], ["Ga", 0.0, 0.0, 0.2188], ["Ga", 0.1667, 0.3333, 0.2188], ["Ga", 0.3333, 0.6667, 0.2188], ["Ga", 0.3333, 0.1667, 0.2188], ["Ga", 0.5, 0.5, 0.2188], ["Ga", 0.6667, 0.8333, 0.2188], ["Ga", 0.5, 0.0, 0.2188], ["Ga", 0.6667, 0.3333, 0.2188], ["Ga", 0.8333, 0.6667, 0.2188], ["Ga", 0.8333, 0.1667, 0.2188], ["N", 0.1667, 0.6667, 0.2323], ["N", 0.3333, 1.0, 0.2323], ["N", 0.1667, 0.1667, 0.2323], ["N", 0.3333, 0.5, 0.2323], ["N", 0.5, 0.8333, 0.2323], ["N", 0.5, 0.3333, 0.2323], ["N", 0.6667, 0.6667, 0.2323], ["N", 0.8333, 1.0, 0.2323], ["N", 0.6667, 0.1667, 0.2323], ["N", 0.8333, 0.5, 0.2323], ["N", 0.0, 0.8333, 0.2323], ["N", 1.0, 0.3333, 0.2323], ["H", 0.3333, 1.0, 0.2538], ["H", 0.1667, 0.1667, 0.2538], ["H", 0.3333, 0.5, 0.2538], ["H", 0.5, 0.8333, 0.2538], ["H", 0.6667, 0.6667, 0.2538], ["H", 0.6667, 0.1667, 0.2538], ["H", 0.8333, 0.5, 0.2538], ["H", 0.0, 0.8333, 0.2538], ["H", 1.0, 0.3333, 0.2538], ["O", 0.9897, 0.9695, 0.6283], ["Ga", 0.3636, 0.2611, 0.7205], ["O", 0.7534, 0.3482, 0.8562], ["Er", 0.1564, 0.6816, 0.6593], ["O", 0.1565, 0.8233, 0.9011], ["O", 0.6511, 0.7019, 0.7649], ["Ga", 0.3486, 0.0009, 0.6505], ["Er", 0.3604, 0.3547, 0.9305], ["O", 0.9534, 0.6578, 0.6727], ["Er", 0.8208, 0.7775, 0.6497], ["Ga", 0.5683, 0.5923, 0.6982], ["O", 0.8375, 0.7058, 0.9617], ["Er", 0.6909, 0.0131, 0.9315], ["Er", 0.1946, 0.3836, 0.782], ["O", 0.9894, 0.4803, 0.9608], ["O", 0.6146, 0.7746, 0.8281], ["O", 0.3795, 0.6302, 0.8636], ["Er", 0.9974, 0.8024, 0.9286], ["Ga", 0.316, 0.9338, 0.7097], ["Er", 0.5261, 0.0712, 0.7714], ["O", 0.4805, 0.9533, 0.7276], ["O", 0.7174, 0.2333, 0.9174], ["O", 0.397, 0.5034, 0.8072], ["Er", 0.6074, 0.1257, 0.8528], ["O", 0.418, 0.1512, 0.8504], ["Er", 0.3817, 0.7027, 0.8163], ["O", 0.4993, 0.0222, 0.9575], ["O", 0.5916, 0.406, 0.7897], ["O", 0.4424, 0.4661, 0.6294], ["Ga", 0.5234, 0.1954, 0.9428], ["O", 0.8301, 0.3444, 0.6712], ["Ga", 0.0043, 0.783, 0.8092], ["O", 0.359, 0.1886, 0.9603], ["Er", 0.41, 0.2874, 0.8168], ["O", 0.1465, 0.4837, 0.6721], ["O", 0.6596, 0.2398, 0.7378], ["O", 0.7775, 0.0786, 0.7535], ["O", 0.3348, 0.6649, 0.6316], ["O", 0.5224, 0.1669, 0.6778], ["O", 0.8385, 0.184, 0.6312], ["O", 0.2127, 0.981, 0.6826], ["O", 0.4095, 0.5848, 0.6819], ["O", 0.3552, 0.0675, 0.796], ["O", 0.6752, 0.3379, 0.9639], ["O", 0.8677, 0.6598, 0.7416], ["Ga", 0.4292, 0.4951, 0.8707], ["Ga", 0.6057, 0.1231, 0.7076], ["Er", 0.0969, 0.6149, 0.7581], ["O", 0.6629, 0.819, 0.6312], ["Ga", 0.1968, 0.5051, 0.8789], ["O", 0.7386, 0.0302, 0.8522], ["Ga", 0.3144, 0.9802, 0.8323], ["O", 0.688, 0.0523, 0.6833], ["Er", 0.1231, 0.1097, 0.6612], ["O", 0.6699, 0.333, 0.6302], ["O", 0.9996, 0.5002, 0.6293], ["O", 0.6718, 0.1523, 0.8077], ["O", 0.8749, 0.4355, 0.7734], ["O", 0.4168, 0.8942, 0.8405], ["O", 0.9575, 0.2548, 0.798], ["O", 0.0414, 0.3804, 0.7424], ["Er", 0.8547, 0.0337, 0.7104], ["Er", 0.5074, 0.7656, 0.7444], ["O", 0.8896, 0.6153, 0.8271], ["O", 0.1271, 0.866, 0.8392], ["Er", 0.6576, 0.6866, 0.9379], ["O", 0.2548, 0.3762, 0.8878], ["O", 0.1694, 0.7615, 0.7204], ["O", 0.1055, 0.8154, 0.7773], ["O", 0.014, 0.2117, 0.6853], ["Er", 0.1751, 0.0532, 0.7682], ["O", 0.7485, 0.8685, 0.9091], ["Ga", 0.9853, 0.3234, 0.6557], ["O", 0.5268, 0.4394, 0.7224], ["Ga", 0.844, 0.4964, 0.6488], ["O", 0.1816, 0.3593, 0.9591], ["O", 0.8375, 0.1768, 0.9628], ["O", 0.6685, 0.5617, 0.672], ["Ga", 0.8804, 0.2688, 0.7628], ["O", 0.4947, 0.5069, 0.9619], ["O", 0.3088, 0.6726, 0.9623], ["Er", 0.6066, 0.8337, 0.872], ["O", 0.1498, 0.3239, 0.6323], ["O", 0.5497, 0.4651, 0.8501], ["O", 0.1649, 0.5692, 0.7979], ["O", 0.1872, 0.5836, 0.9126], ["O", 0.3123, 0.2897, 0.6849], ["Er", 0.3169, 0.8236, 0.9274], ["O", 0.5154, 0.8711, 0.7838], ["Er", 0.0021, 0.8022, 0.7076], ["Ga", 0.8417, 0.795, 0.7604], ["Ga", 0.3052, 0.4957, 0.6476], ["O", 0.2065, 0.8503, 0.6289], ["O", 0.4927, 0.2764, 0.9123], ["O", 0.8763, 0.842, 0.799], ["Ga", 0.8247, 0.3265, 0.9475], ["O", 0.3036, 0.585, 0.745], ["O", 0.1577, 0.8344, 0.9593], ["O", 0.3337, 0.151, 0.6326], ["Er", 0.2007, 0.4117, 0.7112], ["O", 0.5331, 0.5437, 0.904], ["O", 0.2305, 0.2691, 0.7431], ["O", 0.5214, 0.0192, 0.632], ["O", 0.8232, 0.6206, 0.6244], ["O", 0.648, 0.8485, 0.9629], ["O", 0.5121, 0.9164, 0.9028], ["Er", 0.9015, 0.4058, 0.82], ["O", 0.2016, 0.2018, 0.7999], ["O", 0.9691, 0.9511, 0.7408], ["O", 0.3597, 0.8638, 0.6757], ["O", 0.6411, 0.7872, 0.7046], ["O", 0.9327, 0.9266, 0.6835], ["O", 0.3446, 0.0949, 0.7347], ["Er", 0.669, 0.4295, 0.886], ["Er", 0.6981, 0.4464, 0.7506], ["Er", 0.5042, 0.3475, 0.6571], ["O", 0.0654, 0.5067, 0.8569], ["Er", 0.7506, 0.9992, 0.8066], ["O", 0.8594, 0.6276, 0.9004], ["Ga", 0.164, 0.5088, 0.9475], ["Er", 0.0264, 0.6767, 0.8677], ["Ga", 0.6848, 0.1803, 0.651], ["Er", 0.5303, 0.8289, 0.6636], ["Er", 0.6444, 0.6133, 0.8095]]}, "structure_after_r2scan": {"lattice_angstrom": [[9.567, 5.524, 0.0], [-9.567, 5.524, 0.0], [0.0, 0.0, 47.481]], "sites_fractional": [["Ga", 0.0001, 0.4985, 0.5905], ["Ga", 0.1689, 0.8338, 0.5908], ["Ga", 0.9977, 0.9935, 0.591], ["Ga", 0.1634, 0.3288, 0.5923], ["Ga", 0.332, 0.6665, 0.5921], ["Ga", 0.3324, 0.163, 0.5926], ["Ga", 0.4929, 0.4966, 0.5916], ["Ga", 0.6656, 0.8306, 0.5926], ["Ga", 0.5029, 0.001, 0.5917], ["Ga", 0.6672, 0.3327, 0.5904], ["Ga", 0.8327, 0.6579, 0.5873], ["Ga", 0.8352, 0.1665, 0.5918], ["N", 0.1671, 0.6658, 0.5775], ["N", 0.3369, 0.0015, 0.5776], ["N", 0.1666, 0.164, 0.5786], ["N", 0.3279, 0.4981, 0.5778], ["N", 0.4998, 0.8324, 0.5787], ["N", 0.4982, 0.3314, 0.5784], ["N", 0.6627, 0.6628, 0.5779], ["N", 0.8314, 0.9977, 0.5782], ["N", 0.6681, 0.1659, 0.5778], ["N", 0.833, 0.4918, 0.5755], ["N", 0.0009, 0.8295, 0.5766], ["N", 0.0007, 0.3313, 0.5777], ["Ga", 0.167, 0.6667, 0.5366], ["Ga", 0.3342, 0.0007, 0.5366], ["Ga", 0.1671, 0.1667, 0.537], ["Ga", 0.3321, 0.4998, 0.5368], ["Ga", 0.5, 0.8332, 0.537], ["Ga", 0.4995, 0.333, 0.5369], ["Ga", 0.6653, 0.6663, 0.5366], ["Ga", 0.8328, 0.9997, 0.5369], ["Ga", 0.6671, 0.1665, 0.5366], ["Ga", 0.8335, 0.4983, 0.5353], ["Ga", 0.001, 0.8335, 0.536], ["Ga", 0.0003, 0.333, 0.5366], ["N", 0.0, 0.5, 0.5227], ["N", 0.1667, 0.8333, 0.5227], ["N", 0.0, 0.0, 0.5227], ["N", 0.1667, 0.3333, 0.5227], ["N", 0.3333, 0.6667, 0.5227], ["N", 0.3333, 0.1667, 0.5227], ["N", 0.5, 0.5, 0.5227], ["N", 0.6667, 0.8333, 0.5227], ["N", 0.5, 0.0, 0.5227], ["N", 0.6667, 0.3333, 0.5227], ["N", 0.8333, 0.6667, 0.5227], ["N", 0.8333, 0.1667, 0.5227], ["Ga", 0.0, 0.5, 0.4815], ["Ga", 0.1667, 0.8333, 0.4815], ["Ga", 0.0, 0.0, 0.4815], ["Ga", 0.1667, 0.3333, 0.4815], ["Ga", 0.3333, 0.6667, 0.4815], ["Ga", 0.3333, 0.1667, 0.4815], ["Ga", 0.5, 0.5, 0.4815], ["Ga", 0.6667, 0.8333, 0.4815], ["Ga", 0.5, 0.0, 0.4815], ["Ga", 0.6667, 0.3333, 0.4815], ["Ga", 0.8333, 0.6667, 0.4815], ["Ga", 0.8333, 0.1667, 0.4815], ["N", 0.1667, 0.6667, 0.468], ["N", 0.3333, 1.0, 0.468], ["N", 0.1667, 0.1667, 0.468], ["N", 0.3333, 0.5, 0.468], ["N", 0.5, 0.8333, 0.468], ["N", 0.5, 0.3333, 0.468], ["N", 0.6667, 0.6667, 0.468], ["N", 0.8333, 1.0, 0.468], ["N", 0.6667, 0.1667, 0.468], ["N", 0.8333, 0.5, 0.468], ["N", 0.0, 0.8333, 0.468], ["N", 1.0, 0.3333, 0.468], ["Ga", 0.1667, 0.6667, 0.4268], ["Ga", 0.3333, 1.0, 0.4268], ["Ga", 0.1667, 0.1667, 0.4268], ["Ga", 0.3333, 0.5, 0.4268], ["Ga", 0.5, 0.8333, 0.4268], ["Ga", 0.5, 0.3333, 0.4268], ["Ga", 0.6667, 0.6667, 0.4268], ["Ga", 0.8333, 1.0, 0.4268], ["Ga", 0.6667, 0.1667, 0.4268], ["Ga", 0.8333, 0.5, 0.4268], ["Ga", 0.0, 0.8333, 0.4268], ["Ga", 1.0, 0.3333, 0.4268], ["N", 0.0, 0.5, 0.4133], ["N", 0.1667, 0.8333, 0.4133], ["N", 0.0, 0.0, 0.4133], ["N", 0.1667, 0.3333, 0.4133], ["N", 0.3333, 0.6667, 0.4133], ["N", 0.3333, 0.1667, 0.4133], ["N", 0.5, 0.5, 0.4133], ["N", 0.6667, 0.8333, 0.4133], ["N", 0.5, 0.0, 0.4133], ["N", 0.6667, 0.3333, 0.4133], ["N", 0.8333, 0.6667, 0.4133], ["N", 0.8333, 0.1667, 0.4133], ["Ga", 0.0, 0.5, 0.3721], ["Ga", 0.1667, 0.8333, 0.3721], ["Ga", 0.0, 0.0, 0.3721], ["Ga", 0.1667, 0.3333, 0.3721], ["Ga", 0.3333, 0.6667, 0.3721], ["Ga", 0.3333, 0.1667, 0.3721], ["Ga", 0.5, 0.5, 0.3721], ["Ga", 0.6667, 0.8333, 0.3721], ["Ga", 0.5, 0.0, 0.3721], ["Ga", 0.6667, 0.3333, 0.3721], ["Ga", 0.8333, 0.6667, 0.3721], ["Ga", 0.8333, 0.1667, 0.3721], ["N", 0.1667, 0.6667, 0.3586], ["N", 0.3333, 1.0, 0.3586], ["N", 0.1667, 0.1667, 0.3586], ["N", 0.3333, 0.5, 0.3586], ["N", 0.5, 0.8333, 0.3586], ["N", 0.5, 0.3333, 0.3586], ["N", 0.6667, 0.6667, 0.3586], ["N", 0.8333, 1.0, 0.3586], ["N", 0.6667, 0.1667, 0.3586], ["N", 0.8333, 0.5, 0.3586], ["N", 0.0, 0.8333, 0.3586], ["N", 1.0, 0.3333, 0.3586], ["H", 0.3333, 1.0, 0.3372], ["H", 0.1667, 0.1667, 0.3372], ["H", 0.3333, 0.5, 0.3372], ["H", 0.5, 0.8333, 0.3372], ["H", 0.6667, 0.6667, 0.3372], ["H", 0.6667, 0.1667, 0.3372], ["H", 0.8333, 0.5, 0.3372], ["H", 0.0, 0.8333, 0.3372], ["H", 1.0, 0.3333, 0.3372], ["Ga", 0.9995, 0.5067, 0.0007], ["Ga", 0.1708, 0.8384, 0.999], ["Ga", 0.0012, 0.0042, 0.0063], ["Ga", 0.1701, 0.3428, 0.9979], ["Ga", 0.3361, 0.675, 0.9999], ["Ga", 0.3388, 0.1738, 0.9983], ["Ga", 0.5005, 0.5068, 0.9987], ["Ga", 0.6635, 0.8393, 0.9991], ["Ga", 0.5013, 0.0086, 0.9975], ["Ga", 0.6671, 0.3405, 0.0019], ["Ga", 0.831, 0.6767, 0.9989], ["Ga", 0.8352, 0.1723, 0.9999], ["N", 0.166, 0.6705, 0.0137], ["N", 0.3353, 0.0065, 0.0127], ["N", 0.1694, 0.1742, 0.0117], ["N", 0.3342, 0.5061, 0.0132], ["N", 0.4998, 0.843, 0.0131], ["N", 0.5006, 0.3408, 0.0138], ["N", 0.666, 0.6742, 0.0133], ["N", 0.8342, 0.0049, 0.0134], ["N", 0.6675, 0.1708, 0.0135], ["N", 0.8354, 0.5107, 0.0131], ["N", 0.0026, 0.838, 0.0135], ["N", 0.0027, 0.3399, 0.0129], ["Ga", 0.1669, 0.667, 0.0545], ["Ga", 0.3343, 0.0008, 0.0539], ["Ga", 0.1695, 0.1699, 0.0546], ["Ga", 0.334, 0.5011, 0.0541], ["Ga", 0.4995, 0.8349, 0.0542], ["Ga", 0.5, 0.3348, 0.0545], ["Ga", 0.666, 0.6671, 0.0542], ["Ga", 0.8314, 0.0002, 0.0551], ["Ga", 0.6657, 0.1661, 0.0544], ["Ga", 0.8338, 0.5016, 0.0546], ["Ga", 0.0005, 0.8319, 0.055], ["Ga", 0.0009, 0.3344, 0.0542], ["N", 0.0, 0.5, 0.0682], ["N", 0.1667, 0.8333, 0.0682], ["N", 0.0, 0.0, 0.0682], ["N", 0.1667, 0.3333, 0.0682], ["N", 0.3333, 0.6667, 0.0682], ["N", 0.3333, 0.1667, 0.0682], ["N", 0.5, 0.5, 0.0682], ["N", 0.6667, 0.8333, 0.0682], ["N", 0.5, 0.0, 0.0682], ["N", 0.6667, 0.3333, 0.0682], ["N", 0.8333, 0.6667, 0.0682], ["N", 0.8333, 0.1667, 0.0682], ["Ga", 0.0, 0.5, 0.1094], ["Ga", 0.1667, 0.8333, 0.1094], ["Ga", 0.0, 0.0, 0.1094], ["Ga", 0.1667, 0.3333, 0.1094], ["Ga", 0.3333, 0.6667, 0.1094], ["Ga", 0.3333, 0.1667, 0.1094], ["Ga", 0.5, 0.5, 0.1094], ["Ga", 0.6667, 0.8333, 0.1094], ["Ga", 0.5, 0.0, 0.1094], ["Ga", 0.6667, 0.3333, 0.1094], ["Ga", 0.8333, 0.6667, 0.1094], ["Ga", 0.8333, 0.1667, 0.1094], ["N", 0.1667, 0.6667, 0.1229], ["N", 0.3333, 1.0, 0.1229], ["N", 0.1667, 0.1667, 0.1229], ["N", 0.3333, 0.5, 0.1229], ["N", 0.5, 0.8333, 0.1229], ["N", 0.5, 0.3333, 0.1229], ["N", 0.6667, 0.6667, 0.1229], ["N", 0.8333, 1.0, 0.1229], ["N", 0.6667, 0.1667, 0.1229], ["N", 0.8333, 0.5, 0.1229], ["N", 0.0, 0.8333, 0.1229], ["N", 1.0, 0.3333, 0.1229], ["Ga", 0.1667, 0.6667, 0.1641], ["Ga", 0.3333, 1.0, 0.1641], ["Ga", 0.1667, 0.1667, 0.1641], ["Ga", 0.3333, 0.5, 0.1641], ["Ga", 0.5, 0.8333, 0.1641], ["Ga", 0.5, 0.3333, 0.1641], ["Ga", 0.6667, 0.6667, 0.1641], ["Ga", 0.8333, 1.0, 0.1641], ["Ga", 0.6667, 0.1667, 0.1641], ["Ga", 0.8333, 0.5, 0.1641], ["Ga", 0.0, 0.8333, 0.1641], ["Ga", 1.0, 0.3333, 0.1641], ["N", 0.0, 0.5, 0.1776], ["N", 0.1667, 0.8333, 0.1776], ["N", 0.0, 0.0, 0.1776], ["N", 0.1667, 0.3333, 0.1776], ["N", 0.3333, 0.6667, 0.1776], ["N", 0.3333, 0.1667, 0.1776], ["N", 0.5, 0.5, 0.1776], ["N", 0.6667, 0.8333, 0.1776], ["N", 0.5, 0.0, 0.1776], ["N", 0.6667, 0.3333, 0.1776], ["N", 0.8333, 0.6667, 0.1776], ["N", 0.8333, 0.1667, 0.1776], ["Ga", 0.0, 0.5, 0.2188], ["Ga", 0.1667, 0.8333, 0.2188], ["Ga", 0.0, 0.0, 0.2188], ["Ga", 0.1667, 0.3333, 0.2188], ["Ga", 0.3333, 0.6667, 0.2188], ["Ga", 0.3333, 0.1667, 0.2188], ["Ga", 0.5, 0.5, 0.2188], ["Ga", 0.6667, 0.8333, 0.2188], ["Ga", 0.5, 0.0, 0.2188], ["Ga", 0.6667, 0.3333, 0.2188], ["Ga", 0.8333, 0.6667, 0.2188], ["Ga", 0.8333, 0.1667, 0.2188], ["N", 0.1667, 0.6667, 0.2323], ["N", 0.3333, 1.0, 0.2323], ["N", 0.1667, 0.1667, 0.2323], ["N", 0.3333, 0.5, 0.2323], ["N", 0.5, 0.8333, 0.2323], ["N", 0.5, 0.3333, 0.2323], ["N", 0.6667, 0.6667, 0.2323], ["N", 0.8333, 1.0, 0.2323], ["N", 0.6667, 0.1667, 0.2323], ["N", 0.8333, 0.5, 0.2323], ["N", 0.0, 0.8333, 0.2323], ["N", 1.0, 0.3333, 0.2323], ["H", 0.3333, 1.0, 0.2538], ["H", 0.1667, 0.1667, 0.2538], ["H", 0.3333, 0.5, 0.2538], ["H", 0.5, 0.8333, 0.2538], ["H", 0.6667, 0.6667, 0.2538], ["H", 0.6667, 0.1667, 0.2538], ["H", 0.8333, 0.5, 0.2538], ["H", 0.0, 0.8333, 0.2538], ["H", 1.0, 0.3333, 0.2538], ["O", 0.9885, 0.9674, 0.6287], ["Ga", 0.3623, 0.2603, 0.72], ["O", 0.7603, 0.3528, 0.8517], ["Er", 0.155, 0.6784, 0.6593], ["O", 0.1456, 0.8191, 0.9027], ["O", 0.6402, 0.7163, 0.7645], ["Ga", 0.3467, 0.9969, 0.6499], ["Er", 0.373, 0.3659, 0.9302], ["O", 0.9552, 0.6587, 0.6729], ["Er", 0.8207, 0.7775, 0.6503], ["Ga", 0.5705, 0.5891, 0.6981], ["O", 0.8373, 0.7123, 0.9608], ["Er", 0.68, 0.0147, 0.9297], ["Er", 0.1844, 0.3775, 0.7804], ["O", 0.9913, 0.4962, 0.9588], ["O", 0.5993, 0.7778, 0.8253], ["O", 0.3838, 0.6375, 0.8629], ["Er", 0.9909, 0.7098, 0.9332], ["Ga", 0.3112, 0.9286, 0.7083], ["Er", 0.5036, 0.0584, 0.768], ["O", 0.4772, 0.9494, 0.7256], ["O", 0.7209, 0.2393, 0.9159], ["O", 0.3875, 0.5064, 0.8049], ["Er", 0.6161, 0.1431, 0.8421], ["O", 0.4258, 0.1613, 0.8473], ["Er", 0.3713, 0.7001, 0.8148], ["O", 0.5005, 0.0272, 0.9573], ["O", 0.5811, 0.4114, 0.788], ["O", 0.4405, 0.4606, 0.6293], ["Ga", 0.5245, 0.2003, 0.9423], ["O", 0.8293, 0.3424, 0.671], ["Ga", 0.0027, 0.7837, 0.8071], ["O", 0.3667, 0.2008, 0.9605], ["Er", 0.4037, 0.2913, 0.8149], ["O", 0.1447, 0.4807, 0.6723], ["O", 0.6572, 0.2333, 0.7376], ["O", 0.7823, 0.0714, 0.7522], ["O", 0.3347, 0.6614, 0.6319], ["O", 0.5234, 0.1659, 0.6771], ["O", 0.8376, 0.1852, 0.6307], ["O", 0.2108, 0.9771, 0.6817], ["O", 0.4099, 0.5818, 0.6822], ["O", 0.3498, 0.0699, 0.7945], ["O", 0.6804, 0.342, 0.9633], ["O", 0.8417, 0.6532, 0.7384], ["Ga", 0.4389, 0.5074, 0.8717], ["Ga", 0.6071, 0.1211, 0.7066], ["Er", 0.0967, 0.6073, 0.7563], ["O", 0.6629, 0.8169, 0.6317], ["Ga", 0.2053, 0.5226, 0.88], ["O", 0.7284, 0.0358, 0.8463], ["Ga", 0.3144, 0.9858, 0.8314], ["O", 0.6872, 0.047, 0.6826], ["Er", 0.1206, 0.1042, 0.6619], ["O", 0.6679, 0.3346, 0.6303], ["O", 0.9999, 0.5031, 0.6295], ["O", 0.6638, 0.1436, 0.7992], ["O", 0.8767, 0.441, 0.7723], ["O", 0.4176, 0.8983, 0.8389], ["O", 0.9588, 0.2626, 0.797], ["O", 0.0353, 0.3751, 0.742], ["Er", 0.8511, 0.0273, 0.7099], ["Er", 0.4945, 0.7611, 0.7422], ["O", 0.9059, 0.6183, 0.8261], ["O", 0.1273, 0.8737, 0.8372], ["Er", 0.6668, 0.7016, 0.9348], ["O", 0.265, 0.397, 0.8908], ["O", 0.1647, 0.7567, 0.7196], ["O", 0.0982, 0.8132, 0.7742], ["O", 0.011, 0.2059, 0.6852], ["Er", 0.1713, 0.0529, 0.7667], ["O", 0.7106, 0.8662, 0.905], ["Ga", 0.984, 0.3199, 0.656], ["O", 0.5295, 0.4337, 0.7217], ["Ga", 0.843, 0.4981, 0.6493], ["O", 0.1869, 0.366, 0.9585], ["O", 0.8386, 0.1798, 0.9614], ["O", 0.6659, 0.5584, 0.6706], ["Ga", 0.8693, 0.2627, 0.7628], ["O", 0.5058, 0.5225, 0.9605], ["O", 0.3176, 0.6801, 0.9616], ["Er", 0.5841, 0.8543, 0.8683], ["O", 0.1484, 0.3209, 0.6324], ["O", 0.5436, 0.4666, 0.8483], ["O", 0.1563, 0.5653, 0.7969], ["O", 0.1829, 0.597, 0.9134], ["O", 0.31, 0.2859, 0.6842], ["Er", 0.3171, 0.8361, 0.9277], ["O", 0.4897, 0.86, 0.7808], ["Er", 0.9982, 0.7971, 0.7082], ["Ga", 0.8301, 0.7913, 0.759], ["Ga", 0.3048, 0.4919, 0.6482], ["O", 0.206, 0.8445, 0.6285], ["O", 0.4911, 0.2758, 0.9115], ["O", 0.8617, 0.8267, 0.7979], ["Ga", 0.8271, 0.3283, 0.9461], ["O", 0.2915, 0.5817, 0.7432], ["O", 0.1662, 0.8294, 0.9611], ["O", 0.3323, 0.149, 0.6326], ["Er", 0.1924, 0.4049, 0.711], ["O", 0.5448, 0.5403, 0.9039], ["O", 0.226, 0.2664, 0.7419], ["O", 0.5207, 0.0185, 0.6315], ["O", 0.8282, 0.6264, 0.6247], ["O", 0.6567, 0.8576, 0.9614], ["O", 0.4996, 0.9276, 0.9027], ["Er", 0.9323, 0.4305, 0.8187], ["O", 0.1987, 0.2032, 0.7977], ["O", 0.9659, 0.9474, 0.7403], ["O", 0.358, 0.8582, 0.6748], ["O", 0.639, 0.7852, 0.7038], ["O", 0.9344, 0.9237, 0.6838], ["O", 0.3394, 0.0908, 0.7343], ["Er", 0.6643, 0.4158, 0.883], ["Er", 0.6965, 0.4389, 0.751], ["Er", 0.5005, 0.3437, 0.6571], ["O", 0.082, 0.5317, 0.8567], ["Er", 0.7325, 0.9838, 0.802], ["O", 0.8538, 0.6018, 0.898], ["Ga", 0.1729, 0.5167, 0.9471], ["Er", 0.0271, 0.6896, 0.8662], ["Ga", 0.6829, 0.1794, 0.6506], ["Er", 0.5283, 0.8227, 0.664], ["Er", 0.6233, 0.6144, 0.8071]]}, "definitions": "The barrier for holes is the channel's valence edge less the insulator's, and that for electrons is the insulator's conduction edge less the channel's. By our own rule, the glass's valence edge passes over one filled level for every 20 anions, which in oxides usually puts it 0.2 to 0.7 eV under the highest, and with nitrogen can put it further. Its conduction edge passes over up to as many empty levels that are spread over fewer than ten atoms.", "run_times": ["r²SCAN and HSE06 on the channel's crystal in our DFT code (4 atoms): 11 s on 16 vCPUs (Intel Xeon).", "melt, quench and vibrations of the glass with PET-MAD, 6 runs (105 atoms): 1,356 to 2,950 s each on 4 vCPUs (AMD EPYC, Intel Xeon).", "r²SCAN relaxation of the glass in our DFT code, 6 runs (105 atoms): 217 to 968 s each on 16 vCPUs (AMD EPYC).", "levels of the glass in our DFT code, once with HSE06 and twice with dielectric-dependent PBE0, 6 runs (105 atoms): 283 to 918 s each on 16 vCPUs (AMD EPYC, Intel Xeon).", "melt and quench of the insulator on the channel with PET-MAD, 10 runs (292 atoms): 757 to 2,540 s each on 16 vCPUs (AMD EPYC, Intel Xeon).", "r²SCAN relaxation of the stack in our DFT code, 10 runs (382 atoms): 482 to 837 s each on 16 vCPUs (AMD EPYC, Intel Xeon)."]}